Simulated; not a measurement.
{"formula": "Ba2SrGeO", "space_group": "P4/mmm", "property": "optical response and colour of a metal", "method": {"name": "r²SCAN+rVV10", "program": "dft", "known_error": "In our tests on 21 metals, its reflectance near 633 nm missed the measured one by 4 percentage points in the median, but by 19 to 28 in copper, TiN and AuAl₂, and in an earlier test by 38 in VN."}, "notes": ["The spectrum is that of independent particles, without local fields or spin–orbit coupling. The free electrons' damping isn't calculated, but taken as 0.1 eV. The transitions between bands are smeared by 0.1 eV, and their lifetimes, which would smooth peaks and dips, are left out.", "A reflectance is a flat surface's at normal incidence, and the colour is that of its mirror reflection in daylight. They and ε are means over polarisations. The film is free-standing and has that mean ε, and the sunlight is AM1.5G. The sphere is far smaller than the wavelength, and a value for a range is a mean over photon energy."], "caution": "Some of these results are doubtful; see the notes after them.", "structure": {"cell": {"a": 5.318, "c": 5.107}, "sites": [["Ba", "2e", 0, 0.5, 0.5], ["Sr", "1a", 0, 0, 0], ["Ge", "1c", 0.5, 0.5, 0], ["O", "1b", 0, 0, 0.5]], "relaxed_in": "r²SCAN+rVV10", "starting_structure": "a calculated one from the Alexandria database"}, "values": {"unscreened_plasma_energy_of_free_electrons_eV": null, "polarisation_of_plasmon_and_onset": "none, as they are those of the mean ε", "lowest_plasmon_eV": null, "interband_onset_eV": null, "reflectance_percent": {"450 nm": 37, "550 nm": 37, "633 nm": 37, "650 nm": 38}, "permittivity_at_633_nm": {"ε1": 5.9, "ε2": 11}, "interband_ε2": {"0.5 eV": 13, "0.75 eV": 11, "1 eV": 11, "1.25 eV": 11, "1.5 eV": 11, "2 eV": 10, "3 eV": 9.5, "5 eV": 5.4}, "colour_CIELAB": {"L*": 67, "a*": -1, "b*": 0, "C*": 1}, "sunlight_absorbed_by_an_opaque_piece_percent": 62, "daylight_through_a_10_nm_film_percent": 39, "width_of_hyperbolic_range_eV": 0.0, "absorption_of_a_small_sphere_in_water_um2_per_um3": {"400 to 700 nm": 17, "700 to 1350 nm": 5.5}, "mean_interband_ε2_from_800_to_2500_nm": 11}, "ground_state": {"method": "r²SCAN+rVV10", "program": "dft", "energy_above_hull_meV_per_atom": 78, "magnetic_order": "none"}, "notes_on_the_results": {"notes": ["In this method it is a semimetal, whose few free carriers depend on how the Fermi level is smeared. Their plasma energy comes out about 0.4 eV (0.3 across c and 0.5 along c), which is too rough to count as a value, and the plasmon gets none either.", "Up to 8 eV, the mean ε₂ of the transitions between bands has a local peak of 5.4 at 5.0 eV. It is already over 1 at 0.3 eV, the lowest energy that is looked at, so no onset is given.", "At 633 nm, depending on the polarisation, it reflects 40% across c and 32% along c, a contrast of 8 points.", "Between 0.5 and 5 eV, a small sphere of it in water absorbs with its most prominent peak at 4.30 eV, where its cross-section for each volume is 84 μm² per μm³ and ε is −1.6 + 3.9i for the polarisation that absorbs most. The sphere's plasmon needs ε₁ near −3.5 and a small ε₂.", "From 3.52 eV to 3.82 eV, ε₁ is negative for one polarisation and positive for another, and that is the widest of several such stretches. But to count as hyperbolic it has to be larger in size than ε₂ in both, and no such range is 0.05 eV wide. Within that stretch it comes nearest at 3.58 eV, where ε is 0.55 + 8.1i across c and −0.71 + 9.7i along c.", "The remaining notes are on the crystal's structure and ground state.", "The ground state's bands, in r²SCAN+rVV10, touch or overlap only slightly, and that functional can close a real gap."]}, "run_times": {"this_property": ["r²SCAN+rVV10 single point with independent-particle optics (5 atoms, 384 k-points, 96-point k-mesh for the optics, 80 bands, k·p interpolation between the k-points): 21 s on 4 vCPUs (AMD EPYC)."]}}